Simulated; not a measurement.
{"formula": "Nb2V4Au3C3", "space_group": "C2/c", "property": "orbital make-up of the electronic states", "method": {"name": "r²SCAN, with Löwdin's projections of the states", "program": "our DFT code", "known_error": "In our tests on 61 crystals, our DFT code and VASP agreed within 0.05 eV on a centre and 1 point on a share nine times in ten, but another choice of orbitals often changes a share by 10 to 60% of itself, and typically moves a centre by 0.1 eV, or by 0.3 for an early metal's d and 0.7 for a metal's p."}, "notes": ["Our DFT code projects the states on free atoms' orbitals, made orthogonal by Löwdin's method, and our own script averages over energy, so counts and shares are approximate.", "A shell's centre is the mean energy of the middle 80% of its filled states, over all its element's atoms, and its marks are the means around their 10% and 90% points. Its count includes its share of the bonds, so a formally empty shell has one too.", "Energies are from the Fermi level, and states are counted down to −12 eV, or −17 for Nb 4d, V 3d and C 2p. A shell may have gaps between its marks, so its centre is a mean and needn't be a level. Weight in a distant band can pull a mark far out, and the centre too.", "Densities of states are of both spins, and are converged to about 5%, except beside narrow peaks and in dips. Those at the Fermi level are averaged over about 0.1 eV, so beside a steep edge they take in its tail.", "The rest of the states lies in shells that aren't named, such as most elements' outer s, or in no orbital, as between the atoms. Most metals' empty p shells aren't projected on, so their neighbours' counts and shares take in part of that weight.", "These states are calculated without spin–orbit coupling, which would split Au 5d."], "structure": {"cell": {"a": 9.132, "b": 5.274, "c": 13.535, "beta": 103.01}, "sites": [["Nb", "8f", 0.0503, 0.0819, 0.9052], ["V", "8f", 0.1088, 0.4136, 0.0765], ["V", "8f", 0.226, 0.4182, 0.4234], ["Au", "4e", 0, 0.5337, 0.25], ["Au", "8f", 0.1921, 0.1087, 0.2504], ["C", "4c", 0.25, 0.25, 0], ["C", "8f", 0.0843, 0.2531, 0.5]], "relaxed_in": "r²SCAN", "starting_structure": "a calculated one from the Open Quantum Materials Database"}, "values": {"filled_shells": {"Nb 4d": {"electrons_per_atom": 4.1, "centre_eV": -3.24, "lower_mark_eV": null, "upper_mark_eV": -0.5}, "V 3d": {"electrons_per_atom": 3.9, "centre_eV": -2.44, "lower_mark_eV": -6.3, "upper_mark_eV": -0.3}, "Au 5d": {"electrons_per_atom": 9.6, "centre_eV": -4.91, "lower_mark_eV": -6.3, "upper_mark_eV": -3.0}, "C 2p": {"electrons_per_atom": 3.3, "centre_eV": -4.53, "lower_mark_eV": -6.2, "upper_mark_eV": -3.3}}, "states_at_the_fermi_level_per_eV_per_atom": 0.71, "mean_states_per_eV_per_atom_in_ranges_from_the_fermi_level": {"−1.5 to 0 eV": 0.7, "−0.3 to 0 eV": 0.65, "0 to 0.3 eV": 0.64, "0 to 1.5 eV": 0.7}, "shares_at_the_fermi_level_percent": {"V 3d": 58, "Nb 4d": 21, "Au 5d": 7, "C 2p": 3, "the rest": 11}, "states_at_the_fermi_level_per_eV_per_atom_of_its_element": {"Nb 4d": 0.9, "V 3d": 1.24, "Au 5d": 0.19, "C 2p": 0.077}}, "ground_state": {"method": "r²SCAN", "program": "our DFT code", "energy_above_hull_meV_per_atom": 16, "magnetic_order": "none"}, "notes_on_the_results": {"notes": ["Part of Nb 4d lies far down, among the s bands, which pull its lower mark down to −7.9 eV, so that isn't given as a value.", "Within 1.5 eV of the Fermi level the density of states, per eV and atom and averaged over about 0.1 eV, is highest (1.00) at −0.90 eV. Within 1.5 eV of the Fermi level it is lowest (0.50) at −1.35 eV."]}, "run_times": {"this_property": ["Our DFT code, r²SCAN single point with density of states (24 atoms, 8×8×8 k-mesh, 15×15×15 k-mesh for the density of states): 5.2 min on 16 vCPUs (AMD EPYC)."]}}